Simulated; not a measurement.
{"formula": "LaYGa4", "space_group": "I-4m2", "property": "relaxed structure and formation energy", "method": {"name": "r²SCAN", "program": "dft", "known_error": "On alloys and other crystals with few anions or none in our tests, it missed measured formation enthalpies by 0.05 eV per atom and volumes by 1.5% on average. Its competing phases and elements may have used any of our builds. Put on one zero, their energies agreed within 0.13 meV per atom in nine of ten, but about one magnetic run in fifty ended in another state."}, "notes": ["A learned potential took the relaxation's first steps, and DFT finished it. No distortion of lower symmetry was looked for, except any that an order of spins or orbitals brings, so the crystal may be unstable against one.", "The hull is built from a list of measured and predicted phases of these elements, in the same method. Most of those were relaxed by a learned potential and then loosely by DFT, which in a few left the potential's cell as it was.", "In our tests the cohesive energies of 22 transition metals missed by 0.4 eV per atom on average, and a compound carries its elements' errors in proportion.", "The states at the Fermi level are averaged over about 0.1 eV.", "A label such as Ga1 counts that element's sites, in the structure's order.", "The formation energy is relative to double hcp La, hcp Y (ferromagnetic in r²SCAN, unlike the real metal; the moments lower that metal by about 40 meV per Y atom) and α-Ga.", "Our list of phases has no other structure of this formula, so none was compared."], "structure": {"cell": {"a": 4.262, "c": 14.757}, "sites": [["La", "2a", 0, 0, 0], ["Y", "2c", 0, 0.5, 0.25], ["Ga", "4e", 0, 0, 0.415], ["Ga", "4f", 0, 0.5, 0.6685]], "relaxed_in": "r²SCAN", "before_relaxation": {"source": "a calculated one from the Alexandria database", "space_group": "I-4m2", "cell": {"a": 4.274, "c": 14.883}, "sites": [["La", "2a", 0, 0, 0], ["Y", "2c", 0, 0.5, 0.25], ["Ga", "4e", 0, 0, 0.4152], ["Ga", "4f", 0, 0.5, 0.6683]]}}, "values": {"formation_energy_eV_per_atom": -0.771, "energy_above_hull_meV_per_atom": 26, "cohesive_energy_eV_per_atom": 4.01, "band_gap_eV": 0.0, "states_at_fermi_level_per_eV_per_atom": 0.5, "unenhanced_sommerfeld_coefficient_mJ_per_K2_per_mol_of_atoms": 1.18, "density_g_per_cm3": 6.28, "volume_Å3_per_atom": 22.34, "magnetic_order": "none", "dimensions_of_bonding": 3, "is_polar": false, "nearest_neighbours_Å": {"Ga–Ga": 2.41, "Y–Ga": 3.24, "La–Ga": 3.26}, "neighbours": {"La": "12 Ga (8 at 3.26 and 4 at 3.27 Å)", "Y": "12 Ga (4 at 3.24 and 8 at 3.25 Å)", "Ga1": "3 Ga (2 at 2.46 and 1 at 2.51 Å), 2 Y at 3.24 Å and 4 La at 3.26 Å", "Ga2": "3 Ga (1 at 2.41 and 2 at 2.46 Å), 4 Y at 3.25 Å and 2 La at 3.27 Å"}, "lowest_mixture_of_other_formulas": [{"formula": "LaGa2", "space_group": "P6/mmm", "share_of_atoms": 0.5, "formation_energy_eV_per_atom": -0.819, "structure_is_from": "the Materials Project"}, {"formula": "YGa2", "space_group": "P6/mmm", "share_of_atoms": 0.5, "formation_energy_eV_per_atom": -0.773, "structure_is_from": "the Materials Project"}], "energy_above_that_mixture_meV_per_atom": 26}, "notes_on_the_results": {"notes": ["The relaxed crystal is itself among the listed phases, one from Alexandria.", "No lower state came from starting with parallel or opposed spins."]}, "run_times": {"relaxation_and_ground_state": ["The learned potential PET-MAD, first guess at the structure, which DFT may not use (6 atoms): 9 s on 4 vCPUs (AMD EPYC).", "r²SCAN single point, 10 runs: from 9 s (6 atoms, 256 k-points, light settings) to 35 s (12 atoms, 128 k-points, spin-polarised, light settings) on 4 vCPUs (AMD EPYC), summing to 2.7 min.", "r²SCAN single point (12 atoms, 144 k-points, spin-polarised, light settings): 15 s on 16 vCPUs (AMD EPYC).", "r²SCAN relaxation (6 atoms, 400 k-points, 5 steps): 23 s on 4 vCPUs (AMD EPYC).", "r²SCAN single point with band energies (6 atoms, 400 k-points, bands at 172 k-points): 25 s on 4 vCPUs (AMD EPYC).", "Together these used 19 vCPU-minutes."]}}